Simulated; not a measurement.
{"material": "ErSi on GaN(0001)", "family": "contacts to nitride semiconductors", "design": {"semiconductor": "GaN", "face": "(0001)", "contact": "ErSi"}, "name": "ErSi on GaN(0001)", "semiconductor": "GaN", "semiconductor_face": "(0001)", "contact": "ErSi", "contact_structure": "CrB type", "contact_space_group": "Cmcm", "spin": "none, so any magnetic order is left out", "terminating_element": null, "segregated_element": null, "method": "Periodic cells of alternating semiconductor and contact, each with two interfaces and its own orientation of the contact, which takes the strain. The learned potential PET-MAD chose each cell's endings and arrangement. Our DFT code then relaxed all but the semiconductor's middle in r²SCAN (PAW, 480 eV). That build's own runs of the bulk crystals set its energies and levels against tables of the crystals' lattices, energies of formation and HSE06 band edges. A barrier joins r²SCAN's Fermi level to the bulk's HSE06 band edges through the electrostatic potential in that middle, with spin–orbit coupling in the valence edge. It is the named face's, and the interface energy is the mean of that face's and the opposite one's. The interface energy is against the bulk semiconductor and the strained contact, whose strain energy is the learned potential's, at the chemical potentials given, which are in the middle of any range that is left free, and against the pure element for any added atoms. That with no reservoir has each cell at the potentials that favour it least, of those that the two crystals allow. A relaxation has settled once its forces are under 0.12 eV/Å and the next step promises under 0.03 eV, or once they are under 0.35 eV/Å and two steps have gained under 0.03 eV.", "check_against_measurements": {"summary": "This method failed its comparison with measurements on such contacts. Against published electron barriers of 13 contacts on GaN and AlN, it was 1.16 eV off (root mean square), though studies of n-type and p-type layers differ by more than that among themselves. Within one study, the difference between two contacts was 1.00 eV off, which is worse than the 0.42 eV of predicting none. AlGaN₂, BN, most compounds and interface energies are unchecked. That comparison came before the search was made to favour stoichiometric faces, and a rerun of most of its cases was still worse than predicting none. The calculated gaps of GaN and AlN are 3.15 and 5.61 eV, against a measured 3.43 (Liu et al., MRS Proceedings) and 6.02 (Physical Review B 82, 075208, 2010). So these values are this method's, and aren't known to be a real contact's.", "properties": {}}, "notes": ["on this polar face the barrier is rough, as the potential's slope in the semiconductor's middle is followed in a straight line to the face", "the 4f electrons of Er are held in the core, as for a trivalent atom", "every interface is clean and at 0 K; the search lets the outer 3 to 4 Å of each crystal mix, which for a reactive metal can take up most or all of the contact, as that may be only 11 Å thick", "the search is short and can miss the lowest arrangement, and the barriers have no image lowering or band bending", "the k-mesh is shifted to leave out the zone's centre, so states at a band's very edge aren't sampled; a negative barrier means that the Fermi level lies in the band, and its size is rough", "VASP supplied the band edges' small steps from the k-mesh to the true extrema, and the spin–orbit shift", "the learned potential was given Y in place of Er", "in choosing the cells, any more or less N than a stoichiometric face has was priced at whichever end of the semiconductor's range of chemical potentials favours it least", "the search could add or remove outer atoms, so the element that meets the contact needn't be the one that usually ends this face"], "caution": "Some of these results are doubtful; see the notes after them.", "electron_barrier_eV": 0.56, "hole_barrier_eV": 2.59, "hse06_band_gap_eV": 3.15, "interface_energy_J_per_m2": 0.54, "interface_energy_with_no_reservoir_J_per_m2": 1.56, "values_are": "means over the cells", "cells_without_a_result": 0, "barrier_standard_error_eV": 0.2, "barrier_standard_error_is": "from these cells' scatter", "chemical_potentials_against_the_elements_eV": {"Ga": -0.65, "N": -0.65, "Er": -0.88, "Si": -0.88}, "cells": [{"contact_face": "(001)", "contact_strains_percent": [6.2, 0.8], "area_angstrom2": 70.4, "formula": "Er21Ga64N71Si18", "electron_barrier_eV": 0.23, "hole_barrier_eV": 2.92, "interface_energy_J_per_m2": 0.68, "rough_electron_barrier_at_the_opposite_face_eV": 0.67, "k_mesh": [4, 4, 1], "largest_force_eV_per_angstrom": 0.102, "relaxation_settled": true, "thickest_mixed_layer_angstrom": 2.4, "contact_atoms": 39, "contact_atoms_over_3.6_angstrom_from_the_semiconductors": 18, "structure_from_the_learned_potential": {"lattice_angstrom": [[-1.594, 8.284, 0.0], [-7.971, -2.761, 0.0], [3.425, 4.418, 34.482]], "species": ["Si", "Si", "Er", "Er", "Er", "Si", "N", "Si", "Er", "Er", "Er", "N", "N", "N", "N", "N", "N", "N", "N", "Ga", "Ga", "Ga", "Ga", "Ga", "Ga", "Ga", "Ga", "N", "N", "N", "N", "N", "N", "N", "N", "Ga", "Ga", "Ga", "Ga", "Ga", "Ga", "Ga", "Ga", "N", "N", "N", "N", "N", "N", "N", "N", "Ga", "Ga", "Ga", "Ga", "Ga", "Ga", "Ga", "Ga", "N", "N", "N", "N", "N", "N", "N", "N", "Ga", "Ga", "Ga", "Ga", "Ga", "Ga", "Ga", "Ga", "N", "N", "N", "N", "N", "N", "N", "N", "Ga", "Ga", "Ga", "Ga", "Ga", "Ga", "Ga", "Ga", "N", "N", "N", "N", "N", "N", "N", "N", "Ga", "Ga", "Ga", "Ga", "Ga", "Ga", "Ga", "Ga", "N", "N", "N", "N", "N", "N", "N", "N", "Ga", "Ga", "Ga", "Ga", "Ga", "Ga", "Ga", "Ga", "Ga", "N", "N", "Ga", "N", "N", "Ga", "Ga", "Ga", "Ga", "N", "Ga", "N", "N", "N", "Ga", "N", "N", "Si", "N", "Er", "Si", "Er", "Er", "N", "N", "Er", "Si", "N", "Er", "Er", "Si", "Si", "Er", "Er", "Er", "Si", "Si", "Si", "Si", "Si", "Si", "Er", "Er", "Er", "Er", "Er", "Er", "Si", "Si", "Si"], "cartesian_positions_angstrom": [[-4.664, -0.383, -14.601], [-8.296, 4.327, -14.561], [-5.408, 5.036, -14.428], [-1.549, 0.58, -14.516], [-7.613, 1.131, -14.498], [-2.914, 3.656, -14.089], [-8.189, -0.715, -13.341], [-1.596, 2.607, -12.467], [-6.404, -1.777, -12.431], [-4.345, 1.31, -12.346], [-1.729, 6.008, -12.31], [-9.511, 5.472, -10.858], [-6.306, -0.028, -10.822], [-6.408, 5.55, -10.822], [-8.064, 2.722, -10.75], [-1.576, 2.754, -10.696], [-3.212, 0.102, -10.707], [-4.778, 2.736, -10.687], [-3.16, 5.549, -10.677], [-4.804, 4.621, -10.205], [-6.439, 1.831, -10.109], [-3.222, 7.436, -10.086], [-7.92, -0.948, -10.056], [-7.913, 4.558, -10.052], [-4.718, -0.935, -10.03], [-1.612, 4.581, -9.909], [-3.183, 1.877, -9.886], [-4.793, 4.611, -8.173], [-6.391, 1.834, -8.143], [-7.962, -0.926, -8.133], [-3.184, 7.384, -8.13], [-7.965, 4.592, -8.119], [-4.77, -0.919, -8.1], [-1.598, 4.583, -8.026], [-3.174, 1.86, -8.009], [-3.224, 5.531, -7.478], [-4.812, 2.794, -7.475], [-6.364, 5.515, -7.473], [-6.363, 0.007, -7.468], [-9.557, 5.51, -7.466], [-7.957, 2.761, -7.443], [-3.18, -0.008, -7.433], [-1.566, 2.75, -7.395], [-6.376, 0.0, -5.523], [-7.968, 2.763, -5.507], [-3.186, -0.002, -5.5], [-4.79, 2.767, -5.522], [-6.376, 5.522, -5.523], [0.004, -0.0, -5.522], [-1.583, 2.757, -5.478], [-3.195, 5.526, -5.524], [-7.959, -0.926, -4.856], [-1.597, 4.611, -4.865], [-4.783, -0.924, -4.867], [-6.374, 1.841, -4.864], [-7.966, 4.604, -4.866], [-3.184, 7.362, -4.864], [-3.196, 1.843, -4.864], [-4.784, 4.605, -4.866], [-7.971, -0.92, -2.917], [-1.594, 4.602, -2.917], [-4.783, -0.92, -2.917], [-6.377, 1.841, -2.917], [-7.971, 4.602, -2.917], [-3.188, 7.363, -2.917], [-3.188, 1.841, -2.917], [-4.783, 4.602, -2.917], [-6.377, 0.0, -2.277], [-7.971, 2.761, -2.277], [-3.188, 0.0, -2.277], [-4.783, 2.761, -2.277], [-6.377, 5.522, -2.277], [0.0, 0.0, -2.277], [-1.594, 2.761, -2.277], [-3.188, 5.522, -2.277], [-6.377, 0.0, -0.32], [-7.971, 2.761, -0.32], [-3.188, 0.0, -0.32], [-4.783, 2.761, -0.32], [-6.377, 5.522, -0.32], [0.0, 0.0, -0.32], [-1.594, 2.761, -0.32], [-3.188, 5.522, -0.32], [-7.971, -0.92, 0.32], [-1.594, 4.602, 0.32], [-4.783, -0.92, 0.32], [-6.377, 1.841, 0.32], [-7.971, 4.602, 0.32], [-3.188, 7.363, 0.32], [-3.188, 1.841, 0.32], [-4.783, 4.602, 0.32], [-7.971, -0.92, 2.277], [-1.594, 4.602, 2.277], [-4.783, -0.92, 2.277], [-6.377, 1.841, 2.277], [-7.971, 4.602, 2.277], [-3.188, 7.363, 2.277], [-3.188, 1.841, 2.277], [-4.783, 4.602, 2.277], [-6.377, 0.0, 2.917], [-7.971, 2.761, 2.917], [-3.188, 0.0, 2.917], [-4.783, 2.761, 2.917], [-6.377, 5.522, 2.917], [0.0, 0.0, 2.917], [-1.594, 2.761, 2.917], [-3.188, 5.522, 2.917], [-6.361, -0.031, 4.89], [-7.972, 2.767, 4.866], [-3.189, 0.002, 4.94], [-4.773, 2.745, 4.876], [-6.387, 5.545, 4.9], [-0.017, -0.016, 4.873], [-1.593, 2.758, 4.891], [-3.197, 5.552, 4.867], [-7.966, -0.951, 5.484], [-1.612, 4.622, 5.455], [-4.77, -0.913, 5.561], [-6.386, 1.821, 5.44], [-7.989, 4.61, 5.502], [-3.18, 7.374, 5.578], [-3.179, 1.844, 5.529], [-4.781, 4.603, 5.428], [-6.464, 0.012, 8.089], [-7.963, -0.969, 7.424], [-6.4, 1.787, 7.376], [-9.512, 5.578, 8.421], [-4.777, 4.563, 7.351], [-1.638, 4.659, 7.401], [-3.075, 0.062, 8.29], [-3.262, 5.5, 8.073], [-1.509, 2.824, 8.005], [-4.873, 2.733, 7.992], [-3.18, 7.37, 7.584], [-7.957, 2.764, 7.992], [-4.761, -0.895, 7.738], [-7.983, 4.61, 7.452], [-3.167, 1.869, 7.59], [-6.367, 5.424, 8.052], [-7.99, 2.423, 9.876], [-5.151, 2.952, 9.908], [-5.293, 4.64, 10.144], [-3.623, 5.298, 10.155], [-1.611, 6.438, 10.64], [-8.338, 0.771, 10.145], [-4.922, -1.111, 10.394], [-3.04, 2.66, 10.532], [-3.206, 0.387, 10.334], [-6.805, -0.028, 10.217], [-6.316, 2.057, 11.647], [-6.858, 4.964, 12.22], [-2.326, 7.319, 12.6], [-3.922, 5.612, 12.539], [-0.067, 1.172, 12.06], [-1.225, 3.964, 12.45], [-3.447, 0.438, 12.169], [-8.773, 3.607, 14.131], [-5.002, -1.048, 14.167], [-2.951, 2.524, 14.201], [-1.776, -0.35, 13.993], [-7.73, 0.49, 14.2], [-5.733, 4.212, 14.25], [-3.475, 0.44, 16.168], [-1.234, 4.106, 16.084], [-7.119, 5.069, 16.132], [-6.128, 1.996, 16.144], [-3.968, 5.766, 16.109], [-0.274, 1.064, 16.137], [-8.827, 3.624, 18.122], [-5.138, -1.026, 18.156], [-2.984, 2.657, 17.959], [-1.992, -0.36, 18.066], [-7.828, 0.543, 18.055], [-5.682, 4.24, 17.892]]}, "structure_relaxed_in_r2scan": {"lattice_angstrom": [[-1.594, 8.284, 0.0], [-7.971, -2.761, 0.0], [3.439, 4.406, 34.212]], "species": ["Si", "Si", "Er", "Er", "Er", "Si", "N", "Si", "Er", "Er", "Er", "N", "N", "N", "N", "N", "N", "N", "N", "Ga", "Ga", "Ga", "Ga", "Ga", "Ga", "Ga", "Ga", "N", "N", "N", "N", "N", "N", "N", "N", "Ga", "Ga", "Ga", "Ga", "Ga", "Ga", "Ga", "Ga", "N", "N", "N", "N", "N", "N", "N", "N", "Ga", "Ga", "Ga", "Ga", "Ga", "Ga", "Ga", "Ga", "N", "N", "N", "N", "N", "N", "N", "N", "Ga", "Ga", "Ga", "Ga", "Ga", "Ga", "Ga", "Ga", "N", "N", "N", "N", "N", "N", "N", "N", "Ga", "Ga", "Ga", "Ga", "Ga", "Ga", "Ga", "Ga", "N", "N", "N", "N", "N", "N", "N", "N", "Ga", "Ga", "Ga", "Ga", "Ga", "Ga", "Ga", "Ga", "N", "N", "N", "N", "N", "N", "N", "N", "Ga", "Ga", "Ga", "Ga", "Ga", "Ga", "Ga", "Ga", "Ga", "N", "N", "Ga", "N", "N", "Ga", "Ga", "Ga", "Ga", "N", "Ga", "N", "N", "N", "Ga", "N", "N", "Si", "N", "Er", "Si", "Er", "Er", "N", "N", "Er", "Si", "N", "Er", "Er", "Si", "Si", "Er", "Er", "Er", "Si", "Si", "Si", "Si", "Si", "Si", "Er", "Er", "Er", "Er", "Er", "Er", "Si", "Si", "Si"], "cartesian_positions_angstrom": [[-4.614, -0.385, -14.517], [-8.279, 4.339, -14.496], [-5.401, 5.053, -14.404], [-1.506, 0.563, -14.438], [-7.688, 1.123, -14.423], [-2.883, 3.841, -14.067], [-8.18, -0.716, -13.256], [-1.659, 2.562, -12.455], [-6.391, -1.739, -12.441], [-4.285, 1.335, -12.359], [-1.707, 6.065, -12.272], [-9.504, 5.453, -10.859], [-6.304, -0.042, -10.798], [-6.413, 5.555, -10.804], [-8.062, 2.713, -10.749], [-1.58, 2.749, -10.668], [-3.213, 0.105, -10.687], [-4.777, 2.73, -10.681], [-3.156, 5.55, -10.664], [-4.805, 4.619, -10.224], [-6.435, 1.822, -10.135], [-3.232, 7.432, -10.095], [-7.923, -0.957, -10.076], [-7.909, 4.552, -10.062], [-4.716, -0.933, -10.033], [-1.611, 4.574, -9.92], [-3.186, 1.87, -9.882], [-4.793, 4.607, -8.165], [-6.393, 1.829, -8.14], [-7.963, -0.934, -8.129], [-3.186, 7.383, -8.12], [-7.967, 4.587, -8.108], [-4.771, -0.923, -8.081], [-1.599, 4.582, -8.022], [-3.18, 1.856, -7.995], [-3.224, 5.527, -7.488], [-4.816, 2.789, -7.482], [-6.365, 5.511, -7.48], [-6.366, 0.002, -7.478], [-9.557, 5.506, -7.472], [-7.958, 2.755, -7.452], [-3.182, -0.011, -7.435], [-1.567, 2.747, -7.404], [-6.377, -0.001, -5.518], [-7.969, 2.76, -5.503], [-3.187, -0.004, -5.491], [-4.792, 2.765, -5.516], [-6.377, 5.519, -5.516], [0.003, -0.002, -5.516], [-1.583, 2.755, -5.475], [-3.195, 5.524, -5.52], [-7.96, -0.928, -4.863], [-1.599, 4.608, -4.873], [-4.785, -0.926, -4.874], [-6.376, 1.838, -4.87], [-7.967, 4.602, -4.873], [-3.185, 7.36, -4.87], [-3.197, 1.842, -4.872], [-4.785, 4.603, -4.873], [-7.971, -0.92, -2.917], [-1.594, 4.602, -2.917], [-4.783, -0.92, -2.917], [-6.377, 1.841, -2.917], [-7.971, 4.602, -2.917], [-3.188, 7.363, -2.917], [-3.188, 1.841, -2.917], [-4.783, 4.602, -2.917], [-6.377, 0.0, -2.277], [-7.971, 2.761, -2.277], [-3.188, 0.0, -2.277], [-4.783, 2.761, -2.277], [-6.377, 5.522, -2.277], [0.0, 0.0, -2.277], [-1.594, 2.761, -2.277], [-3.188, 5.522, -2.277], [-6.377, 0.0, -0.32], [-7.971, 2.761, -0.32], [-3.188, 0.0, -0.32], [-4.783, 2.761, -0.32], [-6.377, 5.522, -0.32], [0.0, 0.0, -0.32], [-1.594, 2.761, -0.32], [-3.188, 5.522, -0.32], [-7.971, -0.92, 0.32], [-1.594, 4.602, 0.32], [-4.783, -0.92, 0.32], [-6.377, 1.841, 0.32], [-7.971, 4.602, 0.32], [-3.188, 7.363, 0.32], [-3.188, 1.841, 0.32], [-4.783, 4.602, 0.32], [-7.971, -0.92, 2.277], [-1.594, 4.602, 2.277], [-4.783, -0.92, 2.277], [-6.377, 1.841, 2.277], [-7.971, 4.602, 2.277], [-3.188, 7.363, 2.277], [-3.188, 1.841, 2.277], [-4.783, 4.602, 2.277], [-6.377, 0.0, 2.917], [-7.971, 2.761, 2.917], [-3.188, 0.0, 2.917], [-4.783, 2.761, 2.917], [-6.377, 5.522, 2.917], [0.0, 0.0, 2.917], [-1.594, 2.761, 2.917], [-3.188, 5.522, 2.917], [-6.362, -0.028, 4.878], [-7.973, 2.767, 4.857], [-3.19, 0.005, 4.924], [-4.773, 2.748, 4.866], [-6.384, 5.551, 4.884], [-0.018, -0.014, 4.87], [-1.597, 2.76, 4.879], [-3.197, 5.552, 4.858], [-7.968, -0.946, 5.495], [-1.615, 4.619, 5.467], [-4.771, -0.909, 5.583], [-6.385, 1.822, 5.447], [-7.982, 4.615, 5.506], [-3.187, 7.373, 5.583], [-3.18, 1.845, 5.542], [-4.782, 4.606, 5.443], [-6.463, 0.02, 8.116], [-7.968, -0.953, 7.423], [-6.401, 1.794, 7.372], [-9.515, 5.575, 8.38], [-4.775, 4.572, 7.353], [-1.636, 4.652, 7.399], [-3.091, 0.064, 8.303], [-3.255, 5.496, 8.104], [-1.519, 2.82, 8.044], [-4.875, 2.744, 8.008], [-3.193, 7.366, 7.569], [-7.962, 2.773, 7.996], [-4.765, -0.887, 7.692], [-7.962, 4.618, 7.442], [-3.176, 1.872, 7.567], [-6.353, 5.442, 8.09], [-8.015, 2.434, 9.86], [-5.138, 2.972, 9.909], [-5.273, 4.654, 10.198], [-3.592, 5.303, 10.146], [-1.604, 6.464, 10.635], [-8.338, 0.791, 10.171], [-4.95, -1.075, 10.42], [-3.069, 2.628, 10.538], [-3.245, 0.386, 10.313], [-6.794, 0.007, 10.162], [-6.325, 2.087, 11.624], [-6.869, 4.997, 12.161], [-2.342, 7.331, 12.564], [-3.87, 5.596, 12.513], [-0.053, 1.154, 12.105], [-1.236, 3.944, 12.402], [-3.462, 0.439, 12.156], [-8.744, 3.609, 14.027], [-4.963, -1.07, 14.063], [-2.927, 2.501, 14.094], [-1.809, -0.367, 14.007], [-7.672, 0.472, 14.106], [-5.696, 4.149, 14.121], [-3.468, 0.449, 16.001], [-1.276, 4.152, 15.943], [-7.113, 5.072, 16.0], [-6.124, 2.0, 15.994], [-3.974, 5.732, 15.994], [-0.254, 1.086, 16.008], [-8.803, 3.601, 17.97], [-5.1, -1.002, 17.952], [-2.906, 2.644, 17.775], [-1.912, -0.425, 17.916], [-7.789, 0.539, 17.847], [-5.659, 4.184, 17.75]]}}, {"contact_face": "(111)", "contact_strains_percent": [3.0, -2.2], "area_angstrom2": 61.6, "formula": "Er21Ga56N63Si17", "electron_barrier_eV": 0.53, "hole_barrier_eV": 2.62, "interface_energy_J_per_m2": 0.48, "rough_electron_barrier_at_the_opposite_face_eV": 0.95, "k_mesh": [6, 2, 1], "largest_force_eV_per_angstrom": 0.049, "relaxation_settled": true, "thickest_mixed_layer_angstrom": 2.2, "contact_atoms": 38, "contact_atoms_over_3.6_angstrom_from_the_semiconductors": 19, "structure_from_the_learned_potential": {"lattice_angstrom": [[0.0, 5.523, 0.0], [-11.159, -2.761, 0.0], [-1.018, 1.514, 35.795]], "species": ["Er", "Si", "Er", "Si", "Si", "Si", "N", "Er", "Er", "Er", "Er", "N", "N", "N", "N", "N", "N", "N", "Ga", "Ga", "Ga", "Ga", "Ga", "Ga", "Ga", "N", "N", "N", "N", "N", "N", "N", "Ga", "Ga", "Ga", "Ga", "Ga", "Ga", "Ga", "N", "N", "N", "N", "N", "N", "N", "Ga", "Ga", "Ga", "Ga", "Ga", "Ga", "Ga", "N", "N", "N", "N", "N", "N", "N", "Ga", "Ga", "Ga", "Ga", "Ga", "Ga", "Ga", "N", "N", "N", "N", "N", "N", "N", "Ga", "Ga", "Ga", "Ga", "Ga", "Ga", "Ga", "N", "N", "N", "N", "N", "N", "N", "Ga", "Ga", "Ga", "Ga", "Ga", "Ga", "Ga", "N", "N", "N", "N", "N", "N", "N", "Ga", "Ga", "Ga", "Ga", "Ga", "Ga", "Ga", "Ga", "Ga", "N", "Ga", "N", "N", "N", "N", "Ga", "N", "Ga", "Ga", "N", "Ga", "Er", "Si", "N", "N", "N", "N", "N", "Si", "Er", "Er", "Er", "N", "Er", "Si", "Si", "Si", "Er", "Er", "Er", "Er", "Si", "Si", "Si", "Si", "Er", "Er", "Er", "Er", "Si", "Si", "Si", "Si", "Er", "Er"], "cartesian_positions_angstrom": [[-1.77, 4.541, -15.519], [-4.788, -0.834, -15.344], [-7.344, 0.517, -15.35], [-10.333, 0.382, -15.387], [-9.664, -1.218, -13.743], [-3.69, 3.565, -13.58], [-7.042, 1.432, -13.352], [-6.775, 3.541, -12.763], [-4.937, 0.832, -12.513], [-9.259, 1.372, -12.574], [-1.328, 1.134, -12.318], [-3.15, 0.058, -10.855], [-0.009, 0.052, -10.784], [-1.56, 2.696, -10.736], [-8.018, 2.784, -10.776], [-6.313, -0.106, -10.828], [-4.87, 2.627, -10.774], [-9.526, 0.164, -10.599], [-1.6, 4.553, -10.134], [-7.978, -0.881, -10.077], [-4.738, -1.039, -10.12], [-11.056, -0.831, -9.984], [-3.214, 1.84, -10.032], [-6.46, 1.776, -10.04], [-9.6, 1.97, -9.881], [-1.591, 4.601, -8.162], [-4.762, -0.946, -8.162], [-7.956, -0.92, -8.118], [-11.143, -0.908, -8.067], [-3.191, 1.839, -8.106], [-6.4, 1.818, -8.108], [-9.575, 1.883, -7.998], [-4.791, 2.749, -7.472], [-1.598, 2.774, -7.466], [-6.355, -0.021, -7.474], [-3.185, -0.015, -7.487], [-9.539, 0.007, -7.433], [-0.038, 0.017, -7.424], [-7.954, 2.782, -7.422], [-9.558, 0.002, -5.496], [-6.366, -0.005, -5.525], [-7.962, 2.766, -5.491], [-3.189, -0.004, -5.534], [-4.784, 2.758, -5.526], [-0.014, 0.004, -5.492], [-1.597, 2.766, -5.52], [-0.002, 1.849, -4.862], [-7.961, -0.915, -4.858], [-9.566, 1.848, -4.863], [-4.778, -0.925, -4.87], [-6.37, 1.835, -4.865], [-1.603, 4.602, -4.86], [-3.188, 1.837, -4.875], [0.0, 1.841, -2.917], [-7.971, -0.92, -2.917], [-9.565, 1.841, -2.917], [-4.783, -0.92, -2.917], [-6.377, 1.841, -2.917], [-1.594, 4.602, -2.917], [-3.188, 1.841, -2.917], [-9.565, 0.0, -2.277], [-6.377, 0.0, -2.277], [-7.971, 2.761, -2.277], [-3.188, 0.0, -2.277], [-4.783, 2.761, -2.277], [0.0, 0.0, -2.277], [-1.594, 2.761, -2.277], [-9.565, 0.0, -0.32], [-6.377, 0.0, -0.32], [-7.971, 2.761, -0.32], [-3.188, 0.0, -0.32], [-4.783, 2.761, -0.32], [0.0, 0.0, -0.32], [-1.594, 2.761, -0.32], [0.0, 1.841, 0.32], [-7.971, -0.92, 0.32], [-9.565, 1.841, 0.32], [-4.783, -0.92, 0.32], [-6.377, 1.841, 0.32], [-1.594, 4.602, 0.32], [-3.188, 1.841, 0.32], [0.0, 1.841, 2.277], [-7.971, -0.92, 2.277], [-9.565, 1.841, 2.277], [-4.783, -0.92, 2.277], [-6.377, 1.841, 2.277], [-1.594, 4.602, 2.277], [-3.188, 1.841, 2.277], [-9.565, 0.0, 2.917], [-6.377, 0.0, 2.917], [-7.971, 2.761, 2.917], [-3.188, 0.0, 2.917], [-4.783, 2.761, 2.917], [0.0, 0.0, 2.917], [-1.594, 2.761, 2.917], [-9.555, -0.013, 4.924], [-6.407, -0.006, 4.863], [-8.01, 2.776, 4.869], [-3.205, 0.004, 4.908], [-4.722, 2.812, 4.804], [-0.004, -0.023, 4.921], [-1.578, 2.74, 4.958], [0.043, 1.806, 5.542], [-7.959, -0.928, 5.592], [-9.554, 1.822, 5.561], [-4.825, -0.887, 5.507], [-6.393, 1.848, 5.388], [-1.615, 4.611, 5.519], [-3.217, 1.834, 5.5], [-5.558, 2.59, 7.37], [-1.615, 2.666, 7.828], [-9.568, 1.802, 7.541], [-9.563, -0.004, 8.318], [-4.971, -1.0, 7.522], [-1.692, 4.545, 7.529], [-3.312, 1.77, 7.577], [-11.151, -1.011, 7.616], [-3.364, -0.12, 8.182], [-7.95, -0.928, 7.585], [-11.213, 2.624, 8.241], [-8.137, 2.802, 8.382], [-6.367, 1.93, 8.97], [-6.421, -0.073, 8.572], [-4.057, 2.793, 9.67], [-8.578, -0.596, 10.622], [-3.817, -0.404, 10.076], [-11.321, 2.226, 10.125], [-8.679, 3.211, 10.213], [-6.867, -0.3, 10.522], [-2.071, 2.481, 10.771], [-10.126, 2.945, 11.171], [-2.002, 0.232, 11.187], [-7.05, 2.007, 11.226], [-11.115, 0.31, 11.57], [-4.712, 2.512, 11.875], [-5.176, -0.68, 11.948], [-2.963, 2.961, 12.238], [-7.422, 3.254, 13.955], [-1.876, 1.666, 13.968], [-10.372, -2.35, 14.015], [-4.865, 1.907, 14.194], [-2.649, 4.535, 14.729], [-8.221, 0.469, 14.626], [-11.199, 0.445, 14.747], [-5.631, -0.852, 14.907], [-10.267, -0.926, 16.601], [-4.678, 3.268, 16.765], [-7.658, 3.29, 16.872], [-2.072, 1.882, 16.872], [-11.122, 1.862, 17.397], [-5.526, 0.551, 17.513], [-8.509, 0.573, 17.597], [-2.926, 4.712, 17.67], [-7.563, -0.73, 19.403], [-1.985, 3.31, 19.448], [-4.94, 3.412, 19.712], [-10.537, -0.881, 19.508]]}, "structure_relaxed_in_r2scan": {"lattice_angstrom": [[0.0, 5.523, 0.0], [-11.159, -2.761, 0.0], [-0.915, 1.691, 35.206]], "species": ["Er", "Si", "Er", "Si", "Si", "Si", "N", "Er", "Er", "Er", "Er", "N", "N", "N", "N", "N", "N", "N", "Ga", "Ga", "Ga", "Ga", "Ga", "Ga", "Ga", "N", "N", "N", "N", "N", "N", "N", "Ga", "Ga", "Ga", "Ga", "Ga", "Ga", "Ga", "N", "N", "N", "N", "N", "N", "N", "Ga", "Ga", "Ga", "Ga", "Ga", "Ga", "Ga", "N", "N", "N", "N", "N", "N", "N", "Ga", "Ga", "Ga", "Ga", "Ga", "Ga", "Ga", "N", "N", "N", "N", "N", "N", "N", "Ga", "Ga", "Ga", "Ga", "Ga", "Ga", "Ga", "N", "N", "N", "N", "N", "N", "N", "Ga", "Ga", "Ga", "Ga", "Ga", "Ga", "Ga", "N", "N", "N", "N", "N", "N", "N", "Ga", "Ga", "Ga", "Ga", "Ga", "Ga", "Ga", "Ga", "Ga", "N", "Ga", "N", "N", "N", "N", "Ga", "N", "Ga", "Ga", "N", "Ga", "Er", "Si", "N", "N", "N", "N", "N", "Si", "Er", "Er", "Er", "N", "Er", "Si", "Si", "Si", "Er", "Er", "Er", "Er", "Si", "Si", "Si", "Si", "Er", "Er", "Er", "Er", "Si", "Si", "Si", "Si", "Er", "Er"], "cartesian_positions_angstrom": [[-1.74, 4.437, -15.383], [-4.737, -0.958, -15.092], [-7.266, 0.414, -15.181], [-10.333, 0.295, -15.091], [-9.331, -1.238, -13.578], [-3.506, 3.359, -13.479], [-6.858, 1.448, -13.296], [-6.568, 3.494, -12.654], [-4.807, 0.8, -12.41], [-9.013, 1.366, -12.504], [-0.989, 1.47, -12.586], [-3.223, 0.023, -10.778], [-0.009, 0.109, -10.826], [-1.537, 2.72, -10.768], [-7.992, 2.754, -10.75], [-6.31, -0.122, -10.785], [-4.883, 2.622, -10.756], [-9.534, 0.163, -10.588], [-1.598, 4.609, -10.233], [-7.986, -0.901, -10.087], [-4.746, -1.048, -10.06], [-11.079, -0.838, -9.984], [-3.167, 1.838, -10.072], [-6.449, 1.744, -10.017], [-9.645, 1.981, -9.911], [-1.586, 4.607, -8.184], [-4.771, -0.957, -8.109], [-7.964, -0.924, -8.106], [-11.149, -0.905, -8.056], [-3.184, 1.844, -8.115], [-6.398, 1.808, -8.075], [-9.583, 1.887, -8.011], [-4.784, 2.732, -7.466], [-1.599, 2.79, -7.485], [-6.366, -0.032, -7.461], [-3.172, -0.013, -7.509], [-9.547, 0.012, -7.45], [-0.046, 0.016, -7.437], [-7.964, 2.777, -7.431], [-9.559, 0.004, -5.498], [-6.37, -0.009, -5.506], [-7.966, 2.764, -5.487], [-3.187, -0.002, -5.535], [-4.783, 2.752, -5.511], [-0.014, 0.005, -5.49], [-1.597, 2.769, -5.52], [-0.004, 1.85, -4.873], [-7.967, -0.918, -4.863], [-9.57, 1.847, -4.87], [-4.774, -0.926, -4.878], [-6.373, 1.834, -4.869], [-1.604, 4.603, -4.868], [-3.185, 1.835, -4.881], [0.0, 1.841, -2.917], [-7.971, -0.92, -2.917], [-9.565, 1.841, -2.917], [-4.783, -0.92, -2.917], [-6.377, 1.841, -2.917], [-1.594, 4.602, -2.917], [-3.188, 1.841, -2.917], [-9.565, 0.0, -2.277], [-6.377, 0.0, -2.277], [-7.971, 2.761, -2.277], [-3.188, 0.0, -2.277], [-4.783, 2.761, -2.277], [0.0, 0.0, -2.277], [-1.594, 2.761, -2.277], [-9.565, 0.0, -0.32], [-6.377, 0.0, -0.32], [-7.971, 2.761, -0.32], [-3.188, 0.0, -0.32], [-4.783, 2.761, -0.32], [0.0, 0.0, -0.32], [-1.594, 2.761, -0.32], [0.0, 1.841, 0.32], [-7.971, -0.92, 0.32], [-9.565, 1.841, 0.32], [-4.783, -0.92, 0.32], [-6.377, 1.841, 0.32], [-1.594, 4.602, 0.32], [-3.188, 1.841, 0.32], [0.0, 1.841, 2.277], [-7.971, -0.92, 2.277], [-9.565, 1.841, 2.277], [-4.783, -0.92, 2.277], [-6.377, 1.841, 2.277], [-1.594, 4.602, 2.277], [-3.188, 1.841, 2.277], [-9.565, 0.0, 2.917], [-6.377, 0.0, 2.917], [-7.971, 2.761, 2.917], [-3.188, 0.0, 2.917], [-4.783, 2.761, 2.917], [0.0, 0.0, 2.917], [-1.594, 2.761, 2.917], [-9.569, -0.016, 4.914], [-6.41, -0.02, 4.844], [-8.011, 2.777, 4.857], [-3.19, 0.007, 4.902], [-4.71, 2.808, 4.796], [-0.007, -0.012, 4.92], [-1.57, 2.746, 4.909], [0.012, 1.822, 5.596], [-7.977, -0.924, 5.595], [-9.56, 1.821, 5.566], [-4.813, -0.885, 5.492], [-6.407, 1.831, 5.363], [-1.604, 4.582, 5.552], [-3.172, 1.847, 5.52], [-5.432, 2.525, 7.286], [-1.593, 2.706, 8.235], [-9.534, 1.814, 7.531], [-9.56, 0.003, 8.377], [-4.943, -1.034, 7.486], [-1.67, 4.538, 7.53], [-3.347, 1.817, 7.533], [-11.183, -0.98, 7.623], [-3.334, -0.075, 8.125], [-7.953, -0.9, 7.562], [-11.185, 2.643, 8.201], [-8.091, 2.833, 8.352], [-6.301, 1.964, 8.892], [-6.406, -0.064, 8.503], [-4.101, 2.908, 9.526], [-8.447, -0.608, 10.726], [-3.722, -0.395, 9.994], [-11.25, 2.191, 10.074], [-8.582, 3.221, 10.208], [-6.76, -0.3, 10.429], [-1.974, 2.488, 10.328], [-10.056, 2.917, 11.098], [-1.915, 0.289, 11.02], [-6.936, 1.987, 11.103], [-11.01, 0.315, 11.472], [-4.566, 2.58, 11.677], [-5.066, -0.657, 11.794], [-2.781, 3.032, 11.938], [-7.288, 3.273, 13.737], [-1.803, 1.675, 13.653], [-10.288, -2.266, 13.854], [-4.746, 1.947, 13.915], [-2.54, 4.56, 14.428], [-8.153, 0.486, 14.254], [-11.081, 0.55, 14.492], [-5.516, -0.818, 14.657], [-10.148, -0.862, 16.346], [-4.562, 3.288, 16.478], [-7.538, 3.366, 16.568], [-1.947, 1.944, 16.545], [-11.017, 1.923, 17.093], [-5.401, 0.594, 17.194], [-8.374, 0.673, 17.287], [-2.794, 4.772, 17.326], [-7.427, -0.659, 19.05], [-1.856, 3.343, 19.152], [-4.804, 3.463, 19.335], [-10.44, -0.814, 19.179]]}}, {"contact_face": "(001)", "contact_strains_percent": [3.1, -2.7], "area_angstrom2": 44.0, "formula": "Er14Ga40N46Si11", "electron_barrier_eV": 0.94, "hole_barrier_eV": 2.22, "interface_energy_J_per_m2": 0.45, "rough_electron_barrier_at_the_opposite_face_eV": 0.66, "depth_of_the_deepest_atom_whose_bonding_differs_from_the_bulks_angstrom": 5.2, "k_mesh": [6, 4, 1], "largest_force_eV_per_angstrom": 0.126, "relaxation_settled": true, "thickest_mixed_layer_angstrom": 2.2, "contact_atoms": 25, "contact_atoms_over_3.6_angstrom_from_the_semiconductors": 8, "structure_from_the_learned_potential": {"lattice_angstrom": [[0.0, 5.523, 0.0], [-7.971, -2.761, 0.0], [0.161, -1.012, 35.255]], "species": ["Er", "Si", "Er", "Si", "N", "N", "Er", "Er", "N", "N", "N", "N", "N", "Ga", "Ga", "Ga", "Ga", "Ga", "N", "N", "N", "N", "N", "Ga", "Ga", "Ga", "Ga", "Ga", "N", "N", "N", "N", "N", "Ga", "Ga", "Ga", "Ga", "Ga", "N", "N", "N", "N", "N", "Ga", "Ga", "Ga", "Ga", "Ga", "N", "N", "N", "N", "N", "Ga", "Ga", "Ga", "Ga", "Ga", "N", "N", "N", "N", "N", "Ga", "Ga", "Ga", "Ga", "Ga", "N", "N", "N", "N", "N", "Ga", "Ga", "Ga", "Ga", "Ga", "Ga", "N", "N", "Ga", "N", "Ga", "N", "N", "Ga", "Ga", "Er", "N", "N", "Si", "Er", "N", "Er", "N", "Er", "Si", "Si", "Er", "Er", "Si", "Si", "Er", "Er", "Si", "Si", "Er", "Er", "Si", "Si"], "cartesian_positions_angstrom": [[-6.005, 2.8, -14.874], [-3.539, 1.108, -14.904], [-2.403, 3.88, -14.718], [-7.318, 0.15, -14.617], [-1.934, 0.552, -14.508], [-4.024, 2.403, -13.81], [-1.235, 1.147, -12.392], [-4.898, 0.948, -12.198], [-3.17, 0.058, -10.929], [-0.036, 0.068, -10.767], [-1.56, 2.721, -10.755], [-6.332, 0.029, -10.683], [-4.813, 2.67, -10.678], [-1.605, 4.565, -10.146], [-4.778, -1.02, -10.072], [-3.159, 1.873, -10.001], [-6.472, 1.887, -9.989], [-7.89, -0.864, -9.976], [-1.601, 4.601, -8.171], [-4.762, -0.928, -8.129], [-3.177, 1.836, -8.088], [-6.4, 1.851, -8.065], [-7.958, -0.914, -8.063], [-3.176, -0.011, -7.467], [-4.784, 2.76, -7.454], [-1.588, 2.778, -7.455], [-0.027, -0.001, -7.446], [-6.353, 0.002, -7.448], [-6.368, -0.002, -5.506], [-3.185, -0.004, -5.52], [-4.782, 2.76, -5.511], [-0.009, 0.0, -5.506], [-1.592, 2.768, -5.513], [0.002, 1.844, -4.868], [-4.777, -0.922, -4.865], [-6.378, 1.842, -4.868], [-1.596, 4.603, -4.859], [-3.185, 1.84, -4.87], [0.0, 1.841, -2.917], [-4.783, -0.92, -2.917], [-6.377, 1.841, -2.917], [-1.594, 4.602, -2.917], [-3.188, 1.841, -2.917], [-6.377, 0.0, -2.277], [-3.188, 0.0, -2.277], [-4.783, 2.761, -2.277], [0.0, 0.0, -2.277], [-1.594, 2.761, -2.277], [-6.377, 0.0, -0.32], [-3.188, 0.0, -0.32], [-4.783, 2.761, -0.32], [0.0, 0.0, -0.32], [-1.594, 2.761, -0.32], [0.0, 1.841, 0.32], [-4.783, -0.92, 0.32], [-6.377, 1.841, 0.32], [-1.594, 4.602, 0.32], [-3.188, 1.841, 0.32], [0.0, 1.841, 2.277], [-4.783, -0.92, 2.277], [-6.377, 1.841, 2.277], [-1.594, 4.602, 2.277], [-3.188, 1.841, 2.277], [-6.377, 0.0, 2.917], [-3.188, 0.0, 2.917], [-4.783, 2.761, 2.917], [0.0, 0.0, 2.917], [-1.594, 2.761, 2.917], [-6.387, -0.02, 4.974], [-3.204, -0.004, 4.903], [-4.765, 2.755, 4.918], [0.04, 0.034, 4.813], [-1.633, 2.752, 4.888], [-0.068, 1.838, 5.47], [-4.751, -0.945, 5.547], [-6.375, 1.863, 5.464], [-1.589, 4.605, 5.519], [-3.194, 1.817, 5.591], [-0.511, 5.198, 7.507], [-6.552, 1.792, 7.483], [-3.277, 1.836, 7.573], [-6.516, -0.079, 7.796], [-0.203, 1.761, 7.707], [-4.968, 2.619, 8.216], [-1.601, 4.654, 9.056], [-4.84, -1.002, 7.671], [-1.805, 2.788, 8.469], [-3.337, 0.057, 8.56], [-0.345, 0.741, 10.2], [-2.059, 2.13, 10.322], [-5.057, 2.393, 10.236], [-3.614, 1.444, 10.57], [-5.052, -0.992, 10.81], [-7.175, -0.209, 11.383], [-1.33, 3.481, 12.031], [-8.037, 2.725, 12.314], [-6.008, 1.604, 12.568], [-3.357, 0.268, 12.664], [-7.084, -1.334, 12.76], [-0.972, 0.215, 14.564], [-4.879, -1.189, 14.627], [-7.726, 0.153, 14.634], [-3.716, 1.643, 14.591], [-6.024, 1.585, 16.522], [-1.997, 2.99, 16.543], [-7.203, -1.235, 16.539], [-3.155, 0.163, 16.511], [-0.914, 0.201, 18.638], [-4.989, -1.167, 18.386], [-7.738, 0.227, 18.54], [-3.724, 1.581, 18.348]]}, "structure_relaxed_in_r2scan": {"lattice_angstrom": [[0.0, 5.523, 0.0], [-7.971, -2.761, 0.0], [-0.029, -0.789, 34.889]], "species": ["Er", "Si", "Er", "Si", "N", "N", "Er", "Er", "N", "N", "N", "N", "N", "Ga", "Ga", "Ga", "Ga", "Ga", "N", "N", "N", "N", "N", "Ga", "Ga", "Ga", "Ga", "Ga", "N", "N", "N", "N", "N", "Ga", "Ga", "Ga", "Ga", "Ga", "N", "N", "N", "N", "N", "Ga", "Ga", "Ga", "Ga", "Ga", "N", "N", "N", "N", "N", "Ga", "Ga", "Ga", "Ga", "Ga", "N", "N", "N", "N", "N", "Ga", "Ga", "Ga", "Ga", "Ga", "N", "N", "N", "N", "N", "Ga", "Ga", "Ga", "Ga", "Ga", "Ga", "N", "N", "Ga", "N", "Ga", "N", "N", "Ga", "Ga", "Er", "N", "N", "Si", "Er", "N", "Er", "N", "Er", "Si", "Si", "Er", "Er", "Si", "Si", "Er", "Er", "Si", "Si", "Er", "Er", "Si", "Si"], "cartesian_positions_angstrom": [[-5.899, 2.732, -14.761], [-3.44, 1.03, -14.807], [-2.339, 3.821, -14.646], [-7.228, 0.075, -14.414], [-1.847, 0.441, -14.379], [-3.902, 2.341, -13.707], [-1.137, 1.209, -12.404], [-4.856, 0.937, -12.172], [-3.184, 0.052, -10.886], [-0.035, 0.083, -10.768], [-1.555, 2.727, -10.74], [-6.328, 0.029, -10.678], [-4.813, 2.667, -10.681], [-1.607, 4.578, -10.17], [-4.776, -1.022, -10.076], [-3.152, 1.871, -10.007], [-6.476, 1.887, -10.011], [-7.889, -0.856, -9.972], [-1.602, 4.602, -8.166], [-4.765, -0.932, -8.119], [-3.18, 1.834, -8.078], [-6.403, 1.85, -8.069], [-7.959, -0.913, -8.053], [-3.177, -0.014, -7.471], [-4.788, 2.756, -7.46], [-1.591, 2.78, -7.461], [-0.028, -0.002, -7.452], [-6.354, 0.003, -7.453], [-6.368, -0.001, -5.504], [-3.186, -0.003, -5.517], [-4.783, 2.76, -5.509], [-0.009, -0.001, -5.503], [-1.594, 2.768, -5.51], [0.001, 1.843, -4.871], [-4.778, -0.922, -4.866], [-6.379, 1.842, -4.869], [-1.597, 4.603, -4.861], [-3.187, 1.839, -4.872], [0.0, 1.841, -2.917], [-4.783, -0.92, -2.917], [-6.377, 1.841, -2.917], [-1.594, 4.602, -2.917], [-3.188, 1.841, -2.917], [-6.377, 0.0, -2.277], [-3.188, 0.0, -2.277], [-4.783, 2.761, -2.277], [0.0, 0.0, -2.277], [-1.594, 2.761, -2.277], [-6.377, 0.0, -0.32], [-3.188, 0.0, -0.32], [-4.783, 2.761, -0.32], [0.0, 0.0, -0.32], [-1.594, 2.761, -0.32], [0.0, 1.841, 0.32], [-4.783, -0.92, 0.32], [-6.377, 1.841, 0.32], [-1.594, 4.602, 0.32], [-3.188, 1.841, 0.32], [0.0, 1.841, 2.277], [-4.783, -0.92, 2.277], [-6.377, 1.841, 2.277], [-1.594, 4.602, 2.277], [-3.188, 1.841, 2.277], [-6.377, 0.0, 2.917], [-3.188, 0.0, 2.917], [-4.783, 2.761, 2.917], [0.0, 0.0, 2.917], [-1.594, 2.761, 2.917], [-6.378, -0.024, 4.911], [-3.197, 0.002, 4.877], [-4.778, 2.752, 4.889], [0.038, 0.029, 4.824], [-1.618, 2.752, 4.868], [-0.038, 1.854, 5.532], [-4.759, -0.938, 5.555], [-6.372, 1.824, 5.486], [-1.594, 4.6, 5.496], [-3.199, 1.829, 5.551], [-0.448, 5.209, 7.498], [-6.544, 1.762, 7.466], [-3.296, 1.864, 7.521], [-6.474, -0.105, 8.212], [-0.229, 1.76, 7.553], [-4.984, 2.683, 8.157], [-1.526, 4.717, 9.097], [-4.73, -0.983, 7.538], [-1.801, 2.851, 8.307], [-3.305, 0.082, 8.451], [-0.247, 1.019, 9.998], [-2.042, 2.192, 10.186], [-4.994, 2.511, 10.249], [-3.579, 1.509, 10.499], [-5.15, -0.844, 10.648], [-7.254, 0.003, 11.372], [-1.302, 3.778, 11.612], [-8.062, 2.913, 12.132], [-6.07, 1.782, 12.401], [-3.472, 0.347, 12.588], [-7.152, -1.162, 12.684], [-1.093, 0.345, 14.343], [-4.991, -1.065, 14.502], [-7.864, 0.29, 14.491], [-3.807, 1.756, 14.474], [-6.123, 1.653, 16.34], [-2.073, 3.062, 16.379], [-7.284, -1.185, 16.368], [-3.224, 0.211, 16.353], [-1.012, 0.323, 18.456], [-5.081, -1.062, 18.212], [-7.831, 0.328, 18.348], [-3.857, 1.734, 18.128]]}}], "notes_on_the_results": {"notes": ["in cells 2 and 3 one or more of the contact's atoms have at least four N neighbours, as in their nitride, which the mixed layer's thickness can miss; the barrier is that of this reacted interface", "in cells 1, 2 and 3 the two interfaces together hold much more N than the semiconductor's formula gives, as the search could add and remove atoms; a real contact with less N to draw on could have another barrier", "at electron barriers under 0.29 eV the Fermi level is inside r²SCAN's own conduction band, whose electrons may hold the barrier up", "in all of its cells the two crystals have mixed, so the interface isn't abrupt: the barrier there is that of the mixed layer found, and not of the contact's own crystal and face, and the interface energy includes the heat of that reaction, as far as this thin cell and short search let it go", "the search could add or remove atoms at the chemical potentials given, as if from a reservoir, and the interface energy includes what that gained; had the two crystals been their only source, with pure elements left over, the same cells would give 1.56 J/m², or less if those elements reacted in turn", "the bulk lattices, and any relaxation that isn't's, with its printed forces, are from older builds, which hold a lanthanide's 4f shell in the core by other PAW files: pslibrary's, with an added f projector"]}, "run_times": ["structure search with the learned potential PET-MAD, 5 runs (111 to 174 atoms): 623 to 821 s each on 16 vCPUs (AMD EPYC).", "r²SCAN relaxation in our DFT code, 3 runs (111 to 174 atoms): 318 to 627 s each on 16 vCPUs (AMD EPYC).", "r²SCAN single point of a contact's cell in our DFT code (174 atoms): 104 s on 32 vCPUs (AMD EPYC).", "r²SCAN single point of the bulk semiconductor in our DFT code (4 atoms): 3 s on 16 vCPUs (AMD EPYC).", "r²SCAN single points of the bulk references in our DFT code, 2 runs (4 atoms): 4 to 8 s each on 8 vCPUs (AMD EPYC, Intel Xeon).", "r²SCAN single points of the bulk references in our DFT code, 4 runs (2 to 4 atoms): 4 to 7 s each on 16 vCPUs (AMD EPYC, Intel Xeon).", "r²SCAN single point of a contact's cell in our DFT code, 2 runs (111 to 157 atoms): 77 to 106 s each on 16 vCPUs (AMD EPYC)."]}